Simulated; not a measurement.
{"material": "amorphous Si₅₉Al₂₆Mg₁₅ oxide", "family": "silicate glasses and oxynitrides", "design": {"base": "Si", "second": "Al", "second_percent": 26, "third": "Mg", "third_percent": 15, "fourth": null, "fourth_percent": 0, "nitrogen": 0}, "nominal_atomic_percent": {"Al": 9.56, "Mg": 5.51, "O": 63.24, "Si": 21.69}, "method": "One cell of this glass, which learned potentials quenched from the melt and DFT then relaxed. One cell's values scatter about the glass's. Springs kept the hot anions from pairing. So fast a quench leaves more disorder than a real glass has, and the composition may really crystallise or unmix. VASP then calculated the cells in r²SCAN+rVV10 at one k-point, without spin. A cell counts as relaxed if no force is over 0.15 eV/Å. A learned potential proposes how the ions follow a strain or a field, and directions in which it slides are pinned. That can leave one cell's modulus a fifth too high. The moduli are Voigt's averages, an upper bound. Neighbours are counted within 1.32 times the cation's usual distance to its three nearest anions, and their means are over the cations. The mean bond length averages each kind of bond's median. The formation energy is from the elements' crystals and molecules, whose runs had their own cutoff and k-meshes, with no correction. The electrons' responses are plain r²SCAN's. The spectrum is of independent electrons on a finer mesh, with the empty bands raised by HSE06's shift. Tauc's line is fitted where α is 30,000 to 200,000 per cm, and no gap is given where it ends well below the cells' lowest transitions. The index is at 633 nm, from ε∞ in a finite field, with that spectrum's dispersion.", "check_against_measurements": {"summary": "Against measurements on dense films and bulk glasses of oxides and oxynitrides, this method's mean error, and its root-mean-square error in a change, were: density 1% low and 5% (45 cases); Young's modulus 18% low and 21% (29 cases); index 1% high and 3% (34 cases); dielectric constant κ 3% low and 37% (76 cases); Tauc gap 13% low and 23% (31 cases, and 1 with no value). Over amorphous materials of all sorts, they were 1% high and 2% for 50 bond lengths, and 1% high and 13% for 53 coordination numbers. No formation energy or thermal conductivity was compared.", "properties": {"density": {"bar": "met", "least_change_taken_as_resolved": "12%"}, "Young's modulus": {"bar": "missed, with an error in a change of 21% (23% among films), against a bar of 11% and 64% for predicting no change", "least_change_taken_as_resolved": "26%"}, "refractive index": {"bar": "missed, with an error in a change of 4.1% among films, against a bar of 3.5% and 19% for predicting no change", "least_change_taken_as_resolved": "7%"}, "dielectric constant κ": {"bar": "missed, with an error in a change of 37% (45% among films), against a bar of 15% and 90% for predicting no change", "least_change_taken_as_resolved": "57%"}, "Tauc gap": {"bar": "missed, with an error in a change of 23%, against a bar of 9% and 39% for predicting no change", "least_change_taken_as_resolved": "26%"}, "mean bond length": {"bar": "missed, with an error in a change of 2.7% among films, against a bar of 2% and 22% for predicting no change", "least_change_taken_as_resolved": "4%"}, "mean coordination number": {"bar": "missed, with an error in a change of 13% (15% among films), against a bar of 10% and 69% for predicting no change", "least_change_taken_as_resolved": "17%"}}}, "atoms_in_the_cell": {"Al": 10, "Mg": 6, "O": 65, "Si": 22}, "density_g_per_cm3": 2.549, "youngs_modulus_gpa": 97.03, "mean_coordination": 4.237, "mean_bond_length_angstrom": 1.743, "formation_energy_ev_per_atom": -2.987, "static_dielectric_constant": 5.577, "refractive_index": 1.545, "tauc_gap_ev": 6.109, "bulk_modulus_gpa": 63.121, "shear_modulus_gpa": 39.005, "electronic_dielectric_constant": 2.359, "hse06_gap_between_levels_at_gamma_ev": 5.587, "failures": [], "structure_from_the_learned_potential": {"cubic_cell_side_angstrom": 11.085, "positions_angstrom": {"Al": [[2.43, 7.548, 8.908], [5.351, 2.441, 6.292], [7.978, 6.137, 9.018], [4.271, 7.804, 3.428], [3.902, 3.614, 9.998], [7.919, 1.69, 0.843], [1.726, 9.682, 11.085], [7.057, 4.314, 5.187], [1.095, 0.649, 2.133], [4.412, 8.412, 0.597]], "Mg": [[3.914, 4.604, 4.44], [2.03, 1.453, 10.111], [5.902, 2.44, 2.912], [1.617, 10.34, 7.846], [0.715, 5.547, 4.859], [8.995, 3.831, 3.097]], "O": [[1.614, 1.822, 5.61], [1.769, 2.06, 2.862], [0.18, 9.408, 0.749], [8.175, 10.595, 7.468], [4.678, 10.649, 0.233], [3.839, 7.038, 1.62], [1.792, 5.96, 9.194], [2.45, 10.802, 1.385], [8.993, 0.302, 0.64], [10.521, 6.874, 5.688], [1.753, 10.696, 9.734], [3.262, 6.539, 4.239], [1.346, 1.564, 8.066], [1.651, 3.985, 7.389], [6.03, 0.141, 9.054], [5.841, 9.5, 7.094], [10.607, 4.527, 0.683], [10.826, 10.919, 7.178], [5.877, 7.155, 3.472], [4.466, 4.432, 8.632], [4.233, 9.3, 2.334], [0.326, 10.936, 3.43], [5.436, 3.221, 4.674], [4.101, 8.426, 5.348], [2.142, 3.431, 9.905], [10.74, 5.092, 3.158], [7.781, 2.473, 2.333], [9.283, 2.577, 10.972], [10.709, 2.65, 4.334], [3.732, 7.773, 7.606], [7.04, 6.192, 1.263], [3.338, 10.416, 7.083], [10.484, 8.549, 3.188], [3.765, 2.405, 6.958], [6.42, 6.166, 8.209], [6.387, 1.621, 0.112], [4.404, 5.674, 6.283], [9.324, 6.084, 7.934], [9.928, 2.222, 7.017], [10.32, 4.539, 6.003], [4.087, 1.819, 10.099], [4.684, 0.97, 2.566], [10.27, 0.949, 9.375], [4.772, 4.899, 2.577], [0.749, 9.113, 5.402], [2.016, 4.083, 4.527], [0.483, 1.263, 0.557], [2.938, 8.384, 10.534], [7.194, 4.794, 3.437], [0.091, 6.953, 1.264], [9.461, 10.166, 5.101], [7.976, 5.741, 5.674], [9.963, 8.588, 7.199], [6.241, 1.018, 6.563], [8.389, 4.764, 10.065], [6.101, 8.422, 0.436], [1.755, 6.812, 6.197], [8.764, 8.259, 1.311], [8.036, 7.449, 10.1], [10.85, 4.032, 9.242], [1.18, 8.415, 8.004], [4.119, 4.727, 0.186], [6.255, 3.934, 6.828], [8.341, 3.093, 5.031], [1.984, 5.155, 1.754]], "Si": [[5.332, 0.773, 10.36], [0.345, 5.44, 1.745], [7.494, 7.614, 0.486], [3.364, 6.956, 5.895], [4.084, 10.852, 1.785], [9.48, 10.014, 6.724], [9.386, 5.895, 6.377], [1.296, 2.662, 4.245], [9.808, 3.05, 5.643], [5.402, 5.143, 7.583], [3.571, 5.43, 1.479], [1.317, 4.457, 8.935], [2.198, 2.513, 6.947], [0.373, 7.979, 6.575], [9.758, 4.107, 10.452], [10.807, 9.713, 4.254], [10.805, 1.253, 7.917], [6.284, 5.852, 2.646], [6.567, 10.889, 7.543], [10.362, 8.332, 1.581], [4.283, 9.201, 6.842], [10.123, 1.109, 10.958]]}}, "structure_relaxed_by_dft": {"cubic_cell_side_angstrom": 11.054, "positions_angstrom": {"Al": [[2.423, 7.531, 8.888], [5.341, 2.438, 6.282], [7.964, 6.122, 8.99], [4.249, 7.791, 3.424], [3.892, 3.603, 9.967], [7.898, 1.67, 0.855], [1.714, 9.655, 11.045], [7.034, 4.31, 5.176], [1.09, 0.656, 2.122], [4.398, 8.403, 0.591]], "Mg": [[3.898, 4.593, 4.431], [2.025, 1.454, 10.094], [5.903, 2.415, 2.928], [1.633, 10.327, 7.816], [0.721, 5.543, 4.839], [8.969, 3.831, 3.079]], "O": [[1.622, 1.797, 5.584], [1.769, 2.072, 2.832], [0.168, 9.385, 0.734], [8.163, 10.575, 7.467], [4.653, 10.606, 0.239], [3.829, 7.022, 1.607], [1.77, 5.951, 9.173], [2.431, 10.768, 1.381], [8.967, 0.28, 0.653], [10.489, 6.864, 5.657], [1.758, 10.673, 9.701], [3.235, 6.519, 4.225], [1.345, 1.558, 8.043], [1.635, 3.975, 7.363], [5.997, 0.12, 9.025], [5.851, 9.452, 7.06], [10.555, 4.505, 0.687], [10.808, 10.883, 7.147], [5.855, 7.14, 3.466], [4.433, 4.446, 8.606], [4.217, 9.274, 2.334], [0.321, 10.925, 3.424], [5.42, 3.222, 4.667], [4.087, 8.404, 5.325], [2.134, 3.422, 9.88], [10.712, 5.08, 3.156], [7.762, 2.466, 2.337], [9.246, 2.555, 10.941], [10.678, 2.636, 4.315], [3.725, 7.748, 7.583], [7.011, 6.169, 1.247], [3.356, 10.399, 7.064], [10.473, 8.521, 3.177], [3.76, 2.404, 6.949], [6.406, 6.174, 8.187], [6.371, 1.597, 0.118], [4.407, 5.664, 6.255], [9.314, 6.059, 7.914], [9.896, 2.217, 6.998], [10.287, 4.529, 5.974], [4.073, 1.811, 10.074], [4.653, 0.983, 2.571], [10.227, 0.927, 9.342], [4.755, 4.894, 2.579], [0.765, 9.093, 5.384], [2.01, 4.069, 4.534], [0.482, 1.263, 0.55], [2.932, 8.365, 10.498], [7.177, 4.787, 3.429], [0.094, 6.931, 1.245], [9.431, 10.129, 5.088], [7.941, 5.738, 5.663], [9.936, 8.555, 7.188], [6.226, 1.011, 6.54], [8.339, 4.737, 10.029], [6.084, 8.401, 0.411], [1.744, 6.785, 6.191], [8.731, 8.228, 1.328], [8.049, 7.43, 10.072], [10.808, 4.005, 9.217], [1.187, 8.405, 7.981], [4.123, 4.704, 0.189], [6.246, 3.924, 6.825], [8.305, 3.083, 5.018], [1.977, 5.131, 1.745]], "Si": [[5.31, 0.758, 10.333], [0.343, 5.42, 1.736], [7.475, 7.592, 0.48], [3.352, 6.937, 5.882], [4.059, 10.826, 1.793], [9.454, 9.983, 6.712], [9.359, 5.887, 6.352], [1.295, 2.651, 4.227], [9.775, 3.038, 5.623], [5.39, 5.144, 7.564], [3.561, 5.414, 1.473], [1.304, 4.444, 8.911], [2.192, 2.504, 6.923], [0.379, 7.959, 6.557], [9.711, 4.084, 10.421], [10.781, 9.691, 4.242], [10.775, 1.245, 7.893], [6.262, 5.84, 2.637], [6.554, 10.851, 7.521], [10.332, 8.306, 1.573], [4.287, 9.173, 6.816], [10.089, 1.087, 10.924]]}}, "run_times": ["melt and quench on the learned potential PET-MAD-S 1.6 (with VASP's single points, to correct its pressure), 6 runs (98 to 103 atoms): 6,030 to 7,673 s each on 4 vCPUs (AMD EPYC).", "r²SCAN+rVV10 relaxation in VASP, 6 runs (98 to 103 atoms): 212 to 540 s each on 16 vCPUs (AMD EPYC, Intel Xeon).", "r²SCAN response to a field in VASP, 4 runs (101 to 103 atoms): 1,126 to 1,630 s each on 16 vCPUs (AMD EPYC).", "r²SCAN+rVV10 force constants in VASP, 4 runs (101 to 103 atoms): 408 to 841 s each on 16 vCPUs (AMD EPYC).", "r²SCAN+rVV10 elastic constants in VASP, 5 runs (98 to 103 atoms): 716 to 1,511 s each on 16 vCPUs (AMD EPYC).", "HSE06 levels in VASP, 4 runs (101 to 103 atoms): 93 to 188 s each on 16 vCPUs (AMD EPYC).", "r²SCAN optical spectrum in VASP, 4 runs (101 to 103 atoms): 401 to 629 s each on 16 vCPUs (AMD EPYC).", "r²SCAN response to a field in VASP (again, by damped steps, as the Born charges had missed their sum rule) (103 atoms): 2,940 s on 16 vCPUs (AMD EPYC).", "r²SCAN+rVV10 elastic constants in VASP, with no result: 584 s on 16 vCPUs (Intel Xeon)."]}